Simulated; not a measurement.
{"formula": "GdTi0.875Ga0.125O3", "space_group": "Pnma", "property": "random alloy", "of": {"alloy": "GdTi1-xGaxO3", "x": 0.125}, "method": {"name": "r²SCAN+U (U = 1.4 eV on Ti) on a special quasirandom cell of 80 atoms, at 0 K and without the entropy of mixing; the gap is HSE06's without spin–orbit coupling, from that cell's highest filled level to its lowest empty one", "program": "The DFT code, and icet 4.0 for the arrangement", "known_error": "In our tests on seven magnetic oxides of Ti or V, HSE06's gap was 0.9 to 2.2 eV wider than the measured one."}, "notes": ["The gap is that of one small arrangement, whose outermost levels may lie on a few atoms, so it can differ in a larger cell.", "In our tests two codes' mixing energies differed by up to 1.3 meV per atom, which here would be 0.06 eV in the interaction parameter.", "r²SCAN+U can choose the wrong magnetic order for an end member, or give one to a crystal that really has none.", "The cell holds only 2 Ga atoms, so it is a rough stand-in for a random alloy.", "The distances are means over each shared site's 6 nearest atoms."], "structure": {"cell": {"a": 5.727, "b": 7.649, "c": 5.382}, "sites": [["Gd", "4c", 0.0721, 0.25, 0.4786], [{"Ti": 0.875, "Ga": 0.125}, "4a", 0, 0, 0], ["O", "4c", 0.4654, 0.25, 0.6132], ["O", "8d", 0.1928, 0.5545, 0.694]], "relaxed_in": "r²SCAN+U", "starting_structure": "one between the relaxed GdTiO3 and GdGaO3, both begun in the structure of GdTiO3, which is a calculated one from the Materials Project"}, "values": {"band_gap_eV": 2.15, "mixing_energy_meV_per_atom": 1.9, "interaction_parameter_eV_per_shared_site": 0.085, "formation_energy_eV_per_atom": -3.482, "net_spin_moment_μB_per_atom": 1.23, "mean_sizes_of_spin_moments_in_atomic_spheres_μB": {"Gd": 6.83, "Ti": 0.66}, "density_g_per_cm3": 7.21, "volume_Å3_per_atom": 11.79, "volume_above_vegards_law_percent": 0.1, "mean_nearest_neighbour_distances_Å": {"Ti–O": 2.05, "Ga–O": 2.01}}, "ground_state": {"method": "r²SCAN+U", "program": "dft", "energy_above_hull_meV_per_atom": 29}, "notes_on_the_results": {"notes": ["Among measured and predicted phases the hull is of GdTiO3 (Pnma), Gd2Ti2O7 (Fd-3m), Gd2TiO5 (Pnma) and Ga, and lies 27 meV per atom below the end members in this structure, from which the mixing energy is taken.", "The cell's spins were started in the ferrimagnetic order that was found for GdTiO3, with its ions' orbitals filled as in the end members. Another cell, which was started in GdGaO3's order, gave a mixing energy of 6.0 meV per atom, at x = 0.125. No other start was tried, so a lower state may exist, and a real alloy's spins may be disordered. The mixing energy is taken from each end member's own lowest state, which for GdGaO3 is antiferromagnetic.", "Of its spins, 14 of the 14 on Ti ended against the net moment, and none had turned over.", "The structure is the supercell's average, in GdTiO3's symmetry, and the atoms lie up to 0.06 Å from its sites. A learned potential took the relaxation's first steps, and DFT finished it.", "The formation energy is relative to ferromagnetic hcp Gd, Ti's fitted energy, α-Ga and O₂'s fitted energy."]}, "run_times": {"this_property": ["r²SCAN+U single point, 27 runs (20 atoms, spin-polarised): from 12 s (24 k-points, light settings) to 42 s (180 k-points) on 4 vCPUs, summing to 11 min.", "r²SCAN+U single point, 18 runs (spin-polarised): from 9 s to 32 s (both of those: 20 atoms, 36 k-points, light settings) on 16 vCPUs, summing to 5.0 min.", "r²SCAN+U search for the lowest filling of the orbitals, 2 runs (20 atoms, 18 k-points, spin-polarised, light settings): 18 s to 3.8 min each on 4 vCPUs.", "r²SCAN+U relaxation, 2 runs (20 atoms, spin-polarised): 14 s (36 k-points, 6 steps) and 60 s (90 k-points, 8 steps) on 16 vCPUs.", "r²SCAN+U single point with band energies, 3 runs (20 atoms, 180 k-points, spin-polarised): from 13 s (bands at 10 k-points) to 26 s (bands at 73 k-points) on 16 vCPUs (AMD EPYC), summing to 56 s.", "The learned potential PET-OMat, first guess at the structure, which DFT may not use (20 atoms): 9 s on 4 vCPUs (AMD EPYC).", "r²SCAN single point, 12 runs (20 atoms, spin-polarised): from 17 s (36 k-points) to 29 s (36 k-points, light settings) on 4 vCPUs (Intel Xeon), summing to 4.7 min.", "r²SCAN single point, 12 runs (spin-polarised): from 8 s (40 atoms, 18 k-points, light settings) to 57 s (20 atoms, 200 k-points) on 16 vCPUs (Intel Xeon), summing to 4.2 min.", "r²SCAN relaxation, 3 runs (20 atoms, 36 k-points, spin-polarised): from 8 s (5 steps) to 24 s (6 steps) on 16 vCPUs, summing to 42 s.", "r²SCAN single point with band energies, 2 runs (20 atoms, 200 k-points, spin-polarised): 25 s (bands at 73 k-points) and 38 s (bands at 15 k-points) on 16 vCPUs.", "The learned potential PET-OMat, relaxations of the shaken end members, with the choice of their supercell (80 atoms): 24 s on 4 vCPUs (AMD EPYC).", "icet and the learned potential PET-OMat, search for a special quasirandom structure, and its relaxation to start DFT from (80 atoms): 24 s on 4 vCPUs (AMD EPYC).", "r²SCAN+U relaxation, 2 runs (80 atoms, 3×3×3 k-mesh, spin-polarised, 6 steps): 8.5 to 16 min each on 16 vCPUs (Intel Xeon).", "r²SCAN+U single point, 2 runs (80 atoms, 48 k-points, spin-polarised): 3.7 to 9.4 min each on 16 vCPUs.", "r²SCAN+U single point with band energies, 2 runs (80 atoms, 48 k-points, spin-polarised): 9.9 min (bands at 21 k-points) and 16 min (bands at 37 k-points) on 16 vCPUs (Intel Xeon).", "HSE06 single point with band energies (80 atoms, 8 k-points, bands at 1 k-point, spin-polarised): 3.4 min on 32 vCPUs (AMD EPYC).", "Together these used 24 vCPU-hours.", "Its runs, timed or not, include those on its pure end members."]}}